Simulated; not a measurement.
{"formula": "Ba2Y2O5", "space_group": "P4/mmm", "property": "large polarons", "method": {"name": "r²SCAN, by Fröhlich's model and Feynman's solution of it, from the band masses, the Born charges and the vibrations at Γ", "program": "dft", "known_error": "In our tests on six simple semiconductors and halides, the electrons' coupling lay within 20% of the value that follows from measurements in five (listed by Devreese, arXiv:cond-mat/0004497) and was half of it in CuCl (whose measured phonon we took from memory), and holes, edges of d or f bands and compounds of Pb, Bi or Po weren't tested."}, "notes": ["Masses are in electron masses, at the polar phonons' energy from each band edge, and α is the Fröhlich coupling. The model leaves out short-range forces, which can trap a carrier whatever its α.", "The remaining notes are on the crystal's structure and ground state.", "The gap in r²SCAN is typically 20 to 30% too narrow, by our tests."], "caution": "Some of these results are doubtful; see the notes after them.", "structure": {"cell": {"a": 4.388, "c": 8.414}, "sites": [["Ba", "1a", 0, 0, 0], ["Ba", "1b", 0, 0, 0.5], ["Y", "2h", 0.5, 0.5, 0.2504], ["O", "1c", 0.5, 0.5, 0], ["O", "4i", 0, 0.5, 0.2917]], "relaxed_in": "r²SCAN", "starting_structure": "a calculated one from the Open Quantum Materials Database"}, "values": {"electron_frohlich_coupling": null, "electron_polaron_binding_meV": null, "electron_polaron_mass_m_e": null, "hole_frohlich_coupling": null, "hole_polaron_binding_meV": null, "hole_polaron_mass_m_e": null, "mean_longitudinal_polar_phonon_meV": null}, "ground_state": {"method": "r²SCAN", "program": "dft", "energy_above_hull_meV_per_atom": 103, "magnetic_order": "none"}, "notes_on_the_results": {"notes": ["A vibration at Γ is imaginary, at 58i cm⁻¹, so the crystal would distort. That vibration's kinetic energy is 59% Ba and 32% O.", "ε∞ is 3.93. What follows is for the undistorted crystal, and leaves out any vibration that stays imaginary with the long wave's own field. By the others, 1/ε∞ − 1/ε₀, as a mean over directions, is 0.274, which is over 1/ε∞, as it can be only in an unstable crystal. The longitudinal polar modes that screen most lie between 8 and 75 meV. One mean stands for them only roughly. Of all this, only ε∞ counts as a value.", "Electrons, at M: the conductivity mass is 0.71, and α uses ⟨√m⟩² = 0.72. Summed over the polar modes, α is 5.25, and with a mean phonon of 32 meV the length √(ħ/2mω) is 12.7 Å. The polaron is bound by 184 meV, and its mass is 3.5. None of these numbers for the electrons counts as a value, since the crystal would distort.", "Holes, at M: the conductivity mass is 1.4, and α uses ⟨√m⟩² = 1.8. Summed over the polar modes, α is 8.41, and with a mean phonon of 32 meV the length √(ħ/2mω) is 8.1 Å. The polaron is bound by 333 meV, and its mass is 350. With the band's anisotropy, the coupling is taken to add to the polaron's mass as α = 11.66 would in a round band. By direction and band, the masses run from about 0.92 to 15 or more, so one mass stands for them only roughly. The polaron's binding and mass are unsure, since so strongly coupled a carrier may well trap itself and hop, which a large polaron's model doesn't describe. None of these numbers for the holes counts as a value, since the crystal would distort.", "The remaining notes are on the crystal's structure and ground state.", "Another structure of this formula, one built by analogy in space group Pbam, lies 52 meV per atom below the crystal."]}, "run_times": {"this_property": ["r²SCAN DFPT Γ-point phonons, permittivity and Born charges with their ground state (9 atoms, 100 k-points, further k-points of its own for the field's response): 19 s on 16 vCPUs (AMD EPYC).", "r²SCAN single point with band energies (9 atoms, 64 k-points, bands at 49 k-points): 15 s on 4 vCPUs (Intel Xeon).", "Together these used 6.1 vCPU-minutes."]}}